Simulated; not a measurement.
{"formula": "BiNiO(AsO4)", "space_group": "P-1", "property": "lattice thermal conductivity", "of": {"temperature_K": 600}, "method": {"name": "the phonons' Boltzmann equation with three-phonon, four-phonon and isotope scattering but none by spins, and wave-like tunnelling between branches, on forces from r²SCAN+U", "program": "The DFT code, phono3py 4.13 and FourPhonon 1.3, with our own scripts for the force constants", "known_error": "In our test of r²SCAN near 300 K on 7 crystals with such strongly damped phonons, it was typically a factor of 1.4 from the measured value, and mostly too low. None of those was a metal or a magnet, or held hydrogen."}, "notes": ["The conductivity is a mean over directions, for the perfect lattice as it is at 0 K, whether or not that survives to this temperature.", "The force constants were fitted to the forces in 70 randomly displaced supercells, with Born charges found by perturbation theory with PBEsol+U, on the crystal as relaxed in that, with a U of 6.2 eV on Ni.", "The forces are those of the antiferromagnetic state that was calculated, at 0 K. Heat that the spins carry is left out, and so is their scattering of phonons. That scattering would lower the lattice's part, above all where the spins are disordered. In our test at 300 K, MnF₂, MnO and MnTe, and NiO and Fe₂O₃ with a U, came out at 0.7 to 1.4 times their measured conductivities, but Cr₂O₃ at 3.4 times.", "The strongest bonds set the cubic forces' share, which says little of a loosely held atom.", "The carriers' medians are weighted by the heat that each mode carries, and that of the free path needn't be the product of the other two. These medians follow whichever modes still carry the heat, so more scattering can raise them.", "Branches are counted from the lowest at each wavevector.", "The phonons' mesh has 441 wavevectors, and a listed mode's share of the heat is that of all its equivalent wavevectors together. The modes nearest Γ also stand for the longer waves that the mesh misses, so their shares, and those of the lowest frequencies, depend on the mesh.", "Tunnelling between branches is in the conductivity, and is left out of the shares of the heat and of the medians.", "The grains' walls are taken to scatter every phonon. The values by axis within one grain have the bulk crystal's tunnelling.", "The heat capacity and the diffusivity too are the vibrations' alone.", "Wavevectors q are in the reciprocal axes of the conventional cell.", "The vibrations are calculated without spin–orbit coupling, which can shift them with such heavy atoms.", "The remaining notes are on the crystal's structure and ground state.", "In our tests on oxides of divalent Mn or Ni, the gap in r²SCAN with a U was mostly too narrow, by up to 1.8 eV.", "With spin–orbit coupling a gap in r²SCAN+U is usually too narrow, so it needn't be nearer the real one than the gap without.", "r²SCAN+U can choose the wrong magnetic order, or give one to a crystal that really has none."], "caution": "Some of these results are doubtful; see the notes after them.", "values": {"conductivity_W_per_m_K": 2.5, "conductivity_by_axis_W_per_m_K": {"a": 2.6, "b": 2.4, "c": 2.5}, "principal_conductivities_W_per_m_K": [2.1, 2.6, 2.8], "isotopically_pure_conductivity_W_per_m_K": 2.5, "conductivity_in_100_nm_grains_W_per_m_K": 1.9, "conductivity_by_axis_within_one_100_nm_grain_W_per_m_K": {"a": 1.9, "b": 2.0, "c": 1.9}, "frequency_below_which_heat_is_carried_in_100_nm_grains_cm-1": {"50%": 50, "90%": 197}, "percent_of_heat_by_the_lowest_three_branches_in_100_nm_grains": 73, "lattice_thermal_diffusivity_mm2_per_s": 0.86, "isochoric_heat_capacity_MJ_per_m3_K": 2.91, "heat_carriers": {"median_free_path_nm": 23, "median_speed_km_per_s": 2.3, "median_lifetime_ps": 9.1, "percent_of_heat_capacity_that_carries_half_the_heat": 0.56}, "frequency_below_which_heat_is_carried_cm-1": {"50%": 43, "90%": 159}, "percent_of_heat_by_frequency_cm-1": {"0 to 50": 61, "50 to 100": 23, "100 to 150": 5, "150 to 200": 4, "200 to 250": 2, "250 to 300": 1, "300 to 350": 0, "over 350": 5}, "percent_of_heat_by_branch": {"1": 32, "2": 27, "3": 20, "4": 2, "5": 2, "6": 1, "7 to 48": 15}, "modes_that_carry_the_most_heat": [{"branch": 2, "at": "q = (1/9, 0, 0)", "equivalent_wavevectors": 2, "frequency_cm-1": 21, "speed_km_per_s": 2.7, "lifetime_ps": 58, "percent_of_heat": 3.2}, {"branch": 3, "at": "q = (0, 0, 1/7)", "equivalent_wavevectors": 2, "frequency_cm-1": 36, "speed_km_per_s": 4.3, "lifetime_ps": 18, "percent_of_heat": 2.4}, {"branch": 1, "at": "q = (1/9, 0, 0)", "equivalent_wavevectors": 2, "frequency_cm-1": 14, "speed_km_per_s": 2.0, "lifetime_ps": 80, "percent_of_heat": 2.4}, {"branch": 1, "at": "q = (0, 1/7, 0)", "equivalent_wavevectors": 2, "frequency_cm-1": 18, "speed_km_per_s": 2.3, "lifetime_ps": 51, "percent_of_heat": 2.1}, {"branch": 3, "at": "q = (1/9, 0, 0)", "equivalent_wavevectors": 2, "frequency_cm-1": 35, "speed_km_per_s": 4.5, "lifetime_ps": 14, "percent_of_heat": 2.1}, {"branch": 3, "at": "q = (1/9, 0, −1/7)", "equivalent_wavevectors": 2, "frequency_cm-1": 43, "speed_km_per_s": 4.5, "lifetime_ps": 13, "percent_of_heat": 2.0}, {"branch": 1, "at": "q = (1/9, 0, −1/7)", "equivalent_wavevectors": 2, "frequency_cm-1": 20, "speed_km_per_s": 2.3, "lifetime_ps": 45, "percent_of_heat": 1.9}, {"branch": 2, "at": "q = (1/9, 0, −1/7)", "equivalent_wavevectors": 2, "frequency_cm-1": 23, "speed_km_per_s": 2.8, "lifetime_ps": 31, "percent_of_heat": 1.9}], "heat_capacity_weighted_anharmonic_linewidth_percent_of_frequency": 4.3, "cubic_forces_at_classical_thermal_displacements_percent_of_harmonic": 21, "four_phonon_percent_of_heat_carrying_phonons_scattering": 10, "tunnelling_percent_of_conductivity": 15}, "structure": {"cell": {"a": 5.248, "b": 6.73, "c": 6.843, "alpha": 111.32, "beta": 107.17, "gamma": 95.77}, "sites": [["Bi", "2i", 0.0949, 0.2656, 0.0346], ["Ni", "2i", 0.3323, 0.8647, 0.7379], ["As", "2i", 0.3419, 0.3126, 0.6108], ["O", "2i", 0.0825, 0.2754, 0.3745], ["O", "2i", 0.2326, 0.1516, 0.7256], ["O", "2i", 0.2691, -0.0013, 0.0474], ["O", "2i", 0.3676, 0.7385, 0.4299], ["O", "2i", 0.416, 0.5817, 0.7966]], "relaxed_in": "r²SCAN+U (U = 2.4 eV on Ni)", "starting_structure": "a measured one from the Crystallography Open Database"}, "ground_state": {"method": "r²SCAN+U", "program": "dft", "energy_above_hull_meV_per_atom": 0, "magnetic_order": "antiferromagnetic"}, "notes_on_the_results": {"notes": ["The direction of the lowest principal value lies 50° from b.", "The conductivity would be 10% higher without four-phonon scattering, and unchanged in the relaxation-time approximation.", "Our own correction for the longest sound waves, which phono3py's mesh samples poorly, gives 14% of the conductivity.", "Tunnelling isn't calculated again for the mean values without four-phonon scattering, with one isotope of each element and in grains, but is held at 0.38 W/(m K).", "By the fitted force constants, the lowest optical mode at Γ is 66 cm⁻¹, moving the atoms mostly along c, with 90% of its kinetic energy on Bi; and the lowest mode of the waves that double the cell, at q = (0, 1/2, 1/2), is 35 cm⁻¹, with 66% of its kinetic energy on Bi, 12% on O, 12% on As and 10% on Ni. Under 40 cm⁻¹ the fit can be off by tens of cm⁻¹, and can hide a weak instability.", "At 600 K its phonons are strongly damped. Heat then also shifts their frequencies, which is left out, and can change the value by a third or more.", "A separate calculation of its harmonic spectrum, by frozen waves, found no imaginary mode at its own wavevectors.", "The remaining notes are on the crystal's structure and ground state.", "The ground state's band edges weren't searched for again with spin–orbit coupling, so its gap with that may be too wide."]}, "run_times": {"this_property": ["Drawing of randomly displaced supercells: 5 s on 4 vCPUs (Intel Xeon).", "r²SCAN+U single point, 74 runs (spin-polarised): from 27 s (96 atoms, 2 k-points) to 4.2 min (160 atoms, 4 k-points) on 16 vCPUs (AMD EPYC), summing to 97 min.", "PBEsol+U single point, 2 runs (32 atoms, spin-polarised): 13 s (36 k-points) and 35 s (120 k-points) on 16 vCPUs (AMD EPYC).", "PBEsol+U relaxation (32 atoms, 36 k-points, spin-polarised, 6 steps): 25 s on 16 vCPUs (AMD EPYC).", "PBEsol+U single point with band energies, 3 runs (32 atoms, 120 k-points, spin-polarised): from 34 s (bands at 30 k-points) to 66 s (bands at 82 k-points) on 16 vCPUs (AMD EPYC), summing to 2.6 min.", "PBEsol+U DFPT permittivity and Born charges with their ground state (32 atoms, 36 k-points, 144-point k-mesh for the field's response in a reduced basis, spin-polarised): 10 min on 32 vCPUs (AMD EPYC).", "phono3py and FourPhonon, phonon Boltzmann transport with three-phonon scattering and randomly sampled four-phonon processes, after a fit of force constants to given forces (16 atoms, 441 three-phonon q-points): 12 min on 16 vCPUs (AMD EPYC).", "Together these used 35 vCPU-hours."]}}